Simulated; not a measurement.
{"subject": "A step of wet etching: the Si–Si bond of SiH₂(OH)–SiH₂OH, attacked in water by peracetic acid, as an oxidant, with 3 further water molecules", "context": "The cluster is a free molecule that stands for one site of silicon, with no lattice to hold it. The etchant is met in mixtures of HF, H₂O₂ and acetic acid. Clusters and etchants are crossed systematically, so this needn't be a workable etch, and one step's rate isn't a film's etch rate.", "cluster_smiles": "O[SiH2:1][SiH2:2]O", "etchant_smiles": "[OH:3][O:4]C(C)=O", "numbered_atoms": "1 is the centre, 2 leaves it, and 3 or an atom like it attacks, and parts from 4. Protons on N, O, S and halogens are free to move, so the names are of the starting forms.", "total_charge": 0, "method": {"search": "A learned potential (OrbMol-v2), with a correction for the solvent that we fitted to DFT, searched at random for the complexes, intermediates and saddles, with protons passing directly or by way of the other molecules. It kept only paths on which the named etchant breaks the named bond, though a water may bind the centre too, and which leave the cluster's other bonds whole. So an attack by another of the molecules, on another bond or on a capping group may be faster. Most of that search ran on a quicker network that we taught to copy the potential, which then refined the lowest. All structures are closed shells, so no path by way of radicals, or of the solid's own electrons and holes, was searched.", "structures_and_vibrations": "B3LYP-D4 in PySCF, in a C-PCM continuum of water with SMD's radii (but at least 2 Å for metals), then converged the lowest candidates, followed each saddle downhill to both its ends by relaxations in short steps, and gave the vibrations, by differences of its forces. Its basis is def2-SVP on H to F, and def2-TZVP on heavier atoms without the main groups' f functions, with diffuse functions on N, chalcogens and halogens. Every structure, vibration and energy here is from DFT or beyond. ", "energies": "Final energies are single points by PySCF, in the def2-TZVPD basis with density fitting, in SMD's continuum of water at 25 °C, with SMD18's radii for Br and I and at least 2 Å for each metal. Elements past Kr have def2's scalar-relativistic core potentials, and there is no other relativity, no spin–orbit coupling and no counterpoise correction. The second continuum is C-PCM, with 1.2 times the van der Waals radii (1.32 Å for H, and at least 2.4 Å for metals) and no surface tensions. The values in a vacuum are on the same structures. There most ions with two or more negative charges don't bind their last electrons, which only the basis holds in. CCSD(T) is a composite estimate of its basis limit in a vacuum, with ωB97M-V's solvation energy added: Hartree–Fock in quadruple zeta, MP2's correlation extrapolated from triple and quadruple zeta (both by PySCF), and Psi4's DLPNO-CCSD(T) less its local MP2 in triple zeta, with its normal cut-offs, but for a tight one on pairs and looser ones on triples. The bases are jun-cc-pV(n+d)Z for H, B to F and Al to Cl, cc-pwCVnZ for the d block, and aug-cc-pwCVnZ less its highest diffuse shell for the heavier p block, with core potentials from Cu on. The d block's outer cores and the heavier p block's d shells are correlated, and other cores are frozen. On 14 small reactions of ours, the local approximation was 0.014 eV (0.6% of their mean size) from canonical CCSD(T) on average, and at most 0.04 eV (3%), and bound every complex a little too weakly.", "charges_and_bond_orders": "Charges, Wiberg's bond orders (both in intrinsic atomic orbitals) and frontier levels are ωB97M-V's in SMD. Atoms are numbered by their lines in that point's own structure, and angles are in degrees.", "free_energies": "A free energy adds to each method's energy the zero-point and thermal terms of a rigid rotor and harmonic oscillator, with Grimme's free-rotor entropy for soft modes, at 1 mol/L. Each state is the lowest arrangement that was found for it, with no symmetry number or entropy of conformers, so values are for one bond. Changes of conformer and of hydrogen bonds, the moves of protons away from an intermediate's centre or within the reactants' and products' complexes, and a metal's uptake of water are all taken to be fast.", "barriers_and_rates": "The barrier is the largest rise in free energy along the path, from the separate reactants, their complex, or any intermediate that is reached before that rise's top. B3LYP-D4, with estimated thermal terms, judges which minima off the path are so reached. But where such a minimum seemed deep enough to raise the barrier, and its way in lay within about 30 kJ/mol of that top, ωB97M-V at 25 °C settles it for all methods. Every method's barrier is along the path that is lowest by ωB97M-V, which needn't be its own lowest. Rates are Eyring's, with no tunnelling or recrossing. The continuum is that of pure water at 25 °C at every temperature, which is a rough stand-in for a hot or concentrated bath, and its own entropy is counted in the energy. Bringing molecules together costs a gas's entropy here, so a barrier from the separate reactants probably grows too fast with temperature, by roughly 15 kJ/mol in 100 K, and these rates give no reliable activation energy."}, "known_errors": "These calculations missed their check against measurements, in every method. On 31 measured rates of molecules in water, ωB97M-V's barriers are 13 kJ/mol (17%) off on average, which is over a hundredfold in rate. It orders 49 of 53 clearly different pairs of molecules' rates rightly, but its differences are about as far off as the measured ones are large. Against 19 etch rates of Si, Ge and their compounds, each taken as one site's barrier, it's 27 kJ/mol (30%) off, and orders only 16 of 21 clear pairs rightly, so it doesn't predict selectivities. Its 22 activation energies are 30 kJ/mol (51%) too low on average. No molecule tested an oxidation, fluoride's attack on Si, or any bond of Si or Ge but Si–O, and nothing tested HfO₂, ZrO₂, a low-k film or any III–V compound but AlN. For Si–Si and Si–H bonds, ωB97M-V's barriers are 4 kJ/mol (5%) off on average against five etch rates of silicon, in baths with no oxidant. In our oxidations by peroxides, ωB97M-V is on average 14 kJ/mol (about 12% of the barrier) above CCSD(T) at 100 highest saddles whose O–O is over 1.7 Å, by up to 49, but on average level with it at 292 shorter ones. So a barrier with a long O–O is probably too high, and its choice between two mechanisms with unlike O–O lengths is unreliable. The products' complex is the lowest oxidised form that was found, which may lie further steps beyond the last saddle. In our own tests, three new searches in place of the one, with an earlier and less thorough way of following them up, moved 102 barriers by 4 kJ/mol (6%) on average, 13 of them by over 10, and by at most 26. Converging and vibrating the structures again in a triple-zeta basis on every atom moved 21 smaller cases' barriers by 1.2 kJ/mol (1.4%) on average, and by at most 4. The forces leave out the grid's response. Adding it, on a finer grid, moved 34 structures' free energies by 0.3 kJ/mol on average (0.4% of a typical barrier), and by at most 3.", "separate_reactants": {"about": "The zero of every level is the cluster alone at 1 mol/L, and the etchant together with its waters at 1 mol/L, each in the continuum.", "cluster": {"centre": "Si2", "centre's_charge": 0.86, "centre's_neighbours": [{"atoms": "Si2–Si3", "group": "SiH₂(O), which leaves", "length_ang": 2.352, "bond_order": 0.94, "charge": 0.82}, {"atoms": "Si2–O1", "group": "OH", "length_ang": 1.669, "bond_order": 0.75, "charge": -0.91, "hydrogen_bonds_accepted": 0, "angle_from_the_leaving_atom": 112}, {"atoms": "Si2–H6", "group": "H", "length_ang": 1.483, "bond_order": 0.93, "charge": -0.15, "angle_from_the_leaving_atom": 111}, {"atoms": "Si2–H7", "group": "H", "length_ang": 1.49, "bond_order": 0.9, "charge": -0.18, "angle_from_the_leaving_atom": 109}], "highest_filled_eV": -9.761, "lowest_empty_eV": 0.737}, "etchant_with_its_waters": {"molecules": "C₂H₄O₃ + 3 H₂O", "highest_filled_eV": -11.032}}, "mechanism": "oxidation in several steps", "lowest_path_found": [{"point": "the reactants' complex", "molecules": "C₂H₄O₃ + Si₂H₆O₂ + 3 H₂O", "free_energy_at_25_C_kJ_per_mol": {"ωB97M-V": 20.5, "PBE0-D3(BJ)": 13.9, "r²SCAN-D4": 13.4, "LC-ωPBE-D3(BJ)": 21.1, "ωB97M-V in C-PCM": 22.3}, "energy_without_thermal_terms_by_ωB97M-V_kJ_per_mol": -41.9, "centre": "Si2", "centre's_charge": 0.81, "centre's_neighbours": [{"atoms": "Si2–Si3", "group": "SiH₂(O), which leaves", "length_ang": 2.361, "bond_order": 0.93, "charge": 0.81}, {"atoms": "Si2–O1", "group": "OH", "length_ang": 1.672, "bond_order": 0.73, "charge": -0.89, "hydrogen_bonds_accepted": 1, "angle_from_the_leaving_atom": 110}, {"atoms": "Si2–H14", "group": "H", "length_ang": 1.488, "bond_order": 0.91, "charge": -0.16, "angle_from_the_leaving_atom": 111}, {"atoms": "Si2–H15", "group": "H", "length_ang": 1.484, "bond_order": 0.93, "charge": -0.15, "angle_from_the_leaving_atom": 111}]}, {"point": "saddle 1", "what": "Between the two ends of its descents, Si2–O5 forms, H19 moves from O5 to O10 and H23 moves from O10 to O11.", "unstable_mode_per_cm": "526i", "that_mode_mostly_changes": ["O10–H23", "O11–H23"], "free_energy_at_25_C_kJ_per_mol": {"ωB97M-V": 63.6, "PBE0-D3(BJ)": 56.3, "r²SCAN-D4": 47.6, "LC-ωPBE-D3(BJ)": 62.2, "ωB97M-V in C-PCM": 71.9}, "energy_without_thermal_terms_by_ωB97M-V_kJ_per_mol": 7.6, "centre": "Si2", "centre's_charge": 0.79, "centre's_neighbours": [{"atoms": "Si2–Si3", "group": "SiH₂(O), which leaves", "length_ang": 2.353, "bond_order": 0.92, "charge": 0.81}, {"atoms": "Si2–O1", "group": "OH", "length_ang": 1.772, "bond_order": 0.55, "charge": -0.91, "hydrogen_bonds_accepted": 1, "angle_from_the_leaving_atom": 100}, {"atoms": "Si2–O5", "group": "O(O)", "length_ang": 2.061, "bond_order": 0.32, "charge": -0.51, "hydrogen_bonds_accepted": 1, "angle_from_the_leaving_atom": 91}, {"atoms": "Si2–H14", "group": "H", "length_ang": 1.487, "bond_order": 0.89, "charge": -0.18, "angle_from_the_leaving_atom": 116}, {"atoms": "Si2–H15", "group": "H", "length_ang": 1.488, "bond_order": 0.89, "charge": -0.2, "angle_from_the_leaving_atom": 118}], "other_changing_bonds": [{"atoms": "O5–H19", "length_ang": 1.561, "bond_order": 0.17}, {"atoms": "O10–H19", "length_ang": 1.024, "bond_order": 0.67}, {"atoms": "O10–H23", "length_ang": 1.237, "bond_order": 0.4}, {"atoms": "O11–H23", "length_ang": 1.185, "bond_order": 0.44}]}, {"point": "intermediate 1", "what": "an adduct", "molecules": "Si₂C₂H₉O₅⁻ + H₃O⁺ + 2 H₂O", "free_energy_at_25_C_kJ_per_mol": {"ωB97M-V": 60.0, "PBE0-D3(BJ)": 54.5, "r²SCAN-D4": 47.9, "LC-ωPBE-D3(BJ)": 63.0, "ωB97M-V in C-PCM": 68.3}, "energy_without_thermal_terms_by_ωB97M-V_kJ_per_mol": -3.7, "centre": "Si2", "centre's_charge": 0.88, "centre's_neighbours": [{"atoms": "Si2–Si3", "group": "SiH₂(O), which leaves", "length_ang": 2.379, "bond_order": 0.88, "charge": 0.76}, {"atoms": "Si2–O1", "group": "OH", "length_ang": 1.799, "bond_order": 0.51, "charge": -0.91, "hydrogen_bonds_accepted": 1, "angle_from_the_leaving_atom": 94}, {"atoms": "Si2–O5", "group": "O(O)", "length_ang": 1.896, "bond_order": 0.43, "charge": -0.56, "hydrogen_bonds_accepted": 0, "angle_from_the_leaving_atom": 80}, {"atoms": "Si2–H14", "group": "H", "length_ang": 1.491, "bond_order": 0.9, "charge": -0.2, "angle_from_the_leaving_atom": 118}, {"atoms": "Si2–H15", "group": "H", "length_ang": 1.487, "bond_order": 0.89, "charge": -0.2, "angle_from_the_leaving_atom": 124}]}, {"point": "saddle 2", "what": "Between the two ends of its descents, Si3–O5 forms, Si2–Si3 breaks and O5–O6 breaks.", "unstable_mode_per_cm": "420i", "that_mode_mostly_changes": ["O5–O6", "Si3–O5", "Si2–O5"], "free_energy_at_25_C_kJ_per_mol": {"ωB97M-V": 73.5, "PBE0-D3(BJ)": 60.7, "r²SCAN-D4": 37.4, "LC-ωPBE-D3(BJ)": 87.8, "ωB97M-V in C-PCM": 78.7}, "energy_without_thermal_terms_by_ωB97M-V_kJ_per_mol": 5.7, "centre": "Si2", "centre's_charge": 0.92, "centre's_neighbours": [{"atoms": "Si2–Si3", "group": "SiH₂(O)(O), which leaves", "length_ang": 2.419, "bond_order": 0.75, "charge": 0.79}, {"atoms": "Si2–O1", "group": "OH", "length_ang": 1.771, "bond_order": 0.54, "charge": -0.9, "hydrogen_bonds_accepted": 1, "angle_from_the_leaving_atom": 97}, {"atoms": "Si2–O5", "group": "O(O)(Si)", "length_ang": 1.843, "bond_order": 0.48, "charge": -0.56, "hydrogen_bonds_accepted": 0, "angle_from_the_leaving_atom": 65}, {"atoms": "Si2–H14", "group": "H", "length_ang": 1.489, "bond_order": 0.89, "charge": -0.2, "angle_from_the_leaving_atom": 125}, {"atoms": "Si2–H15", "group": "H", "length_ang": 1.489, "bond_order": 0.88, "charge": -0.21, "angle_from_the_leaving_atom": 118}], "other_changing_bonds": [{"atoms": "Si3–O5", "length_ang": 2.346, "bond_order": 0.19}, {"atoms": "O5–O6", "length_ang": 1.566, "bond_order": 0.78}]}, {"point": "the products' complex", "molecules": "Si₂H₆O₃ + C₂H₄O₂ + 3 H₂O", "free_energy_at_25_C_kJ_per_mol": {"ωB97M-V": -562.5, "PBE0-D3(BJ)": -542.9, "r²SCAN-D4": -553.2, "LC-ωPBE-D3(BJ)": -551.5, "ωB97M-V in C-PCM": -564.3}, "energy_without_thermal_terms_by_ωB97M-V_kJ_per_mol": -632.4, "centre": "Si2", "centre's_charge": 1.38, "centre's_neighbours": [{"atoms": "Si2–Si3", "group": "SiH₂(O)(O), which leaves", "length_ang": 3.163, "bond_order": 0, "charge": 1.39}, {"atoms": "Si2–O1", "group": "OH", "length_ang": 1.647, "bond_order": 0.76, "charge": -0.89, "hydrogen_bonds_accepted": 1}, {"atoms": "Si2–O5", "group": "O(Si)", "length_ang": 1.64, "bond_order": 0.72, "charge": -1.02, "hydrogen_bonds_accepted": 0}, {"atoms": "Si2–H14", "group": "H", "length_ang": 1.474, "bond_order": 0.89, "charge": -0.18}, {"atoms": "Si2–H15", "group": "H", "length_ang": 1.48, "bond_order": 0.87, "charge": -0.2}]}], "barrier": {"at_25_C_kJ_per_mol": {"ωB97M-V": 73.5, "PBE0-D3(BJ)": 60.7, "r²SCAN-D4": 47.9, "LC-ωPBE-D3(BJ)": 87.8, "ωB97M-V in C-PCM": 78.7}, "range_over_the_methods_kJ_per_mol": 39.9, "that_range_as_percent_of_ωB97M-V's_barrier": 54, "by_ωB97M-V_it_runs": "from the separate reactants to saddle 2", "its_parts_by_ωB97M-V_kJ_per_mol": {"energy_in_a_vacuum": -1.6, "the_continuum": 7.3, "zero_point_energy": 9.3, "thermal_enthalpy": -5.2, "minus_T_times_entropy": 63.6}, "the_same_rise_by_the_structures'_B3LYP-D4_kJ_per_mol": 61.6}, "rates": [{"celsius": 25, "barrier_by_ωB97M-V_kJ_per_mol": 73.5, "log10_of_the_rate_per_second_with_1_mol_per_L_of_etchant": {"ωB97M-V": -0.1, "PBE0-D3(BJ)": 2.2, "r²SCAN-D4": 4.4, "LC-ωPBE-D3(BJ)": -2.6, "ωB97M-V in C-PCM": -1.0}, "log10_of_the_dilute_rate_constant_from_the_separate_reactants_by_ωB97M-V_L_per_mol_s": -0.1}, {"celsius": 80, "barrier_by_ωB97M-V_kJ_per_mol": 85.2, "log10_of_the_rate_per_second_with_1_mol_per_L_of_etchant": {"ωB97M-V": 0.3, "PBE0-D3(BJ)": 2.2, "r²SCAN-D4": 4.2, "LC-ωPBE-D3(BJ)": -1.8, "ωB97M-V in C-PCM": -0.5}}], "another_path": {"mechanism": "oxidation in one step", "points": ["the reactants' complex", {"point": "saddle 3", "what": "Between the two ends of its descents, Si2–O5 forms, Si3–O5 forms, Si2–Si3 breaks and O5–O6 breaks.", "unstable_mode_per_cm": "191i", "that_mode_mostly_changes": ["Si3–O5", "O5–O6", "Si2–O5"], "free_energy_at_25_C_kJ_per_mol": {"ωB97M-V": 76.0, "PBE0-D3(BJ)": 65.1, "r²SCAN-D4": 47.2, "LC-ωPBE-D3(BJ)": 87.0, "ωB97M-V in C-PCM": 82.0}, "energy_without_thermal_terms_by_ωB97M-V_kJ_per_mol": 7.4, "centre": "Si2", "centre's_charge": 0.92, "centre's_neighbours": [{"atoms": "Si2–Si3", "group": "SiH₂(O), which leaves", "length_ang": 2.407, "bond_order": 0.8, "charge": 0.78}, {"atoms": "Si2–O1", "group": "OH", "length_ang": 1.71, "bond_order": 0.65, "charge": -0.87, "hydrogen_bonds_accepted": 1, "angle_from_the_leaving_atom": 123}, {"atoms": "Si2–O5", "group": "O(O)", "length_ang": 1.891, "bond_order": 0.41, "charge": -0.57, "hydrogen_bonds_accepted": 0, "angle_from_the_leaving_atom": 69}, {"atoms": "Si2–H14", "group": "H", "length_ang": 1.492, "bond_order": 0.88, "charge": -0.2, "angle_from_the_leaving_atom": 120}, {"atoms": "Si2–H15", "group": "H", "length_ang": 1.53, "bond_order": 0.78, "charge": -0.28, "angle_from_the_leaving_atom": 96}], "other_changing_bonds": [{"atoms": "Si3–O5", "length_ang": 2.479, "bond_order": 0.13}, {"atoms": "O5–O6", "length_ang": 1.515, "bond_order": 0.85}]}, "the products' complex"], "barrier_at_25_C_kJ_per_mol": {"ωB97M-V": 76.0, "PBE0-D3(BJ)": 65.1, "r²SCAN-D4": 47.2, "LC-ωPBE-D3(BJ)": 87.0, "ωB97M-V in C-PCM": 82.0}}, "net_reaction": {"about": "That bond's reaction with the neutral reagent, between separate molecules in the continuum with no explicit water, each at 1 mol/L but for water, which is pure. The path's own products may differ from these, as by taking up water. Against eight measured equilibria, ωB97M-V's net reactions are 28 kJ/mol (109%) too favourable for the four in which HF replaces a borate's OH, and 6 (47%) off on average for the rest.", "smiles": "CC(=O)OO + O[SiH2][SiH2]O >> CC(=O)O + O[SiH2]O[SiH2]O", "free_energy_at_25_C_kJ_per_mol": {"ωB97M-V": -574.1, "PBE0-D3(BJ)": -544.8, "r²SCAN-D4": -553.9, "LC-ωPBE-D3(BJ)": -562.2, "CCSD(T)": -581.5, "ωB97M-V in C-PCM": -574.4}, "energy_without_thermal_terms_by_ωB97M-V_kJ_per_mol": -584.3}, "other_saddles_or_held_points": {"about": "These are the structures' own B3LYP-D4 energies, with no thermal terms, above the reactants' complex. None is on the paths above.", "list": [{"between": ["the products' complex", "an adduct"], "is_a_saddle": true, "energy_kJ_per_mol": 58.6, "changing_bonds_ang": ["O–Si 1.95", "Si–Si 2.46", "Si–O 2.90", "Si–O 2.37", "O–O 1.65"]}, {"between": ["an adduct", "an adduct"], "is_a_saddle": true, "energy_kJ_per_mol": 60.5, "changing_bonds_ang": ["O–H 1.56", "O–H 1.18", "O–H 1.25", "O–H 1.03"]}, {"between": ["the reactants' complex", "an intermediate with the bond whole"], "is_a_saddle": true, "energy_kJ_per_mol": 70.0, "changing_bonds_ang": ["Si–O 2.06", "O–H 1.54", "O–H 1.03", "O–H 1.17", "O–H 1.26"]}, {"between": ["intermediate 1", "an adduct"], "is_a_saddle": true, "energy_kJ_per_mol": 71.6, "changing_bonds_ang": ["O–H 1.20", "O–H 1.22"]}, {"between": ["the products' complex", "an intermediate with the bond whole"], "is_a_saddle": true, "energy_kJ_per_mol": 72.0, "changing_bonds_ang": ["Si–Si 2.44", "Si–O 2.63", "O–O 1.63"]}]}, "starts_in_the_search": 7569, "series": ["SiH₂(OH) bound to a substituted Si, in which what changes is the group that leaves", "SiH₂(OH)–SiH₂OH with each etchant"], "structures_ang": {"the separate cluster": ["O 0.184 1.760 1.407", "Si 0.447 0.121 1.236", "Si -0.037 -0.640 -0.936", "O -1.644 -0.289 -1.219", "H 0.622 2.364 0.788", "H -0.447 -0.508 2.238", "H 1.857 -0.229 1.565", "H 0.211 -2.105 -1.042", "H 0.825 0.032 -1.949", "H -2.019 -0.505 -2.087"], "the reactants' complex": ["O 0.437 -1.951 -0.355", "Si -1.090 -2.018 -1.033", "Si -2.591 -0.750 0.275", "O -1.815 0.595 0.891", "O 1.971 0.173 -0.517", "O 1.676 0.747 -1.791", "C 0.651 1.635 -1.765", "C 0.431 2.218 -3.126", "O 0.009 1.885 -0.767", "O -0.038 0.169 3.027", "O 2.029 1.645 1.903", "O 0.632 -2.330 2.235", "H 0.510 -2.157 0.631", "H -1.548 -3.428 -1.161", "H -0.941 -1.444 -2.394", "H -3.064 -1.502 1.464", "H -3.782 -0.352 -0.526", "H -1.181 1.066 0.309", "H 1.378 -0.649 -0.487", "H 1.231 1.950 -3.826", "H 0.355 3.311 -3.028", "H -0.533 1.839 -3.500", "H 0.727 0.706 2.712", "H -0.737 0.354 2.363", "H 2.021 1.225 1.018", "H 2.909 1.450 2.262", "H -0.021 -2.951 2.592", "H 0.374 -1.437 2.595"], "saddle 1": ["O -1.296 -2.586 0.680", "Si -0.684 -1.099 -0.063", "Si -0.673 -1.748 -2.325", "O -0.905 -0.482 -3.388", "O -0.192 0.834 -0.583", "O 1.223 1.042 -0.729", "C 1.588 1.494 -1.934", "C 3.058 1.785 -1.986", "O 0.812 1.647 -2.864", "O -0.715 2.103 1.605", "O -0.660 0.598 3.500", "O -1.790 -1.720 3.193", "H -0.681 -3.335 0.686", "H -1.875 -0.327 0.379", "H 0.611 -1.067 0.670", "H 0.588 -2.475 -2.672", "H -1.788 -2.692 -2.609", "H -0.407 0.339 -3.184", "H -0.491 1.634 0.723", "H 3.187 2.864 -2.164", "H 3.569 1.501 -1.058", "H 3.492 1.246 -2.841", "H -0.670 1.315 2.557", "H -0.049 2.799 1.734", "H 0.262 0.406 3.741", "H -1.115 -0.303 3.339", "H -1.650 -2.117 2.290", "H -2.752 -1.656 3.301"], "intermediate 1": ["O 2.259 -1.590 -0.278", "Si 0.652 -1.194 -0.984", "Si -0.535 -2.631 0.493", "O -0.812 -1.748 1.919", "O -1.127 -0.767 -1.484", "O -1.153 0.288 -2.483", "C -1.586 1.462 -2.017", "C -1.597 2.510 -3.091", "O -1.935 1.649 -0.861", "O -0.294 2.356 1.284", "O 2.865 -0.216 1.873", "O 0.530 0.346 2.649", "H 2.506 -2.527 -0.280", "H 0.963 -1.690 -2.355", "H 0.909 0.247 -0.723", "H 0.278 -3.827 0.867", "H -1.855 -3.152 0.042", "H -1.251 -2.198 2.659", "H -0.810 2.981 1.816", "H -1.267 2.116 -4.060", "H -0.936 3.332 -2.776", "H -2.619 2.911 -3.176", "H 0.189 1.146 2.102", "H -0.883 2.096 0.542", "H 1.512 0.136 2.357", "H 2.698 -0.795 1.063", "H -0.025 -0.462 2.391", "H 3.327 -0.779 2.513"], "saddle 2": ["O 2.491 -1.901 -0.175", "Si 1.061 -1.435 -1.111", "Si -0.595 -2.448 0.333", "O -1.294 -1.136 1.153", "O -0.688 -1.103 -1.587", "O -1.040 0.139 -2.474", "C -1.529 1.117 -1.743", "C -1.797 2.364 -2.540", "O -1.744 1.039 -0.531", "O -0.142 2.448 1.281", "O 2.623 -0.632 2.163", "O 0.304 0.291 2.615", "H 2.650 -2.854 -0.087", "H 1.480 -1.981 -2.432", "H 1.360 0.012 -0.929", "H 0.027 -3.229 1.445", "H -1.661 -3.320 -0.227", "H -1.534 -0.410 0.524", "H -0.617 3.132 1.779", "H -1.586 2.228 -3.608", "H -1.163 3.168 -2.134", "H -2.848 2.652 -2.394", "H 0.181 1.193 2.144", "H -0.786 2.108 0.621", "H 1.269 -0.054 2.427", "H 3.293 0.065 2.076", "H -0.336 -0.333 2.124", "H 2.622 -1.119 1.287"], "the products' complex": ["O -1.732 -0.192 -0.103", "Si -1.895 0.330 1.450", "Si 0.982 1.403 2.208", "O 1.254 2.209 0.798", "O -0.439 0.585 2.160", "O -0.860 -2.594 -0.701", "C 0.439 -2.811 -0.602", "C 0.828 -4.243 -0.819", "O 1.246 -1.917 -0.350", "O -1.005 1.501 -1.957", "O 1.552 0.621 -1.337", "O -0.789 3.750 -0.345", "H -1.115 -1.640 -0.493", "H -2.565 -0.755 2.191", "H -2.668 1.592 1.469", "H 2.050 0.413 2.461", "H 0.913 2.432 3.265", "H 1.438 1.658 -0.013", "H -1.497 0.471 -0.832", "H 0.338 -4.872 -0.060", "H 0.465 -4.576 -1.804", "H 1.916 -4.361 -0.759", "H -0.058 1.237 -1.941", "H -1.015 2.363 -1.476", "H 2.387 0.613 -1.829", "H 1.419 -0.300 -1.008", "H -0.061 3.306 0.145", "H -1.528 3.777 0.281"], "saddle 3": ["O 2.099 -0.018 -0.762", "Si 1.664 -1.638 -1.101", "Si -0.010 -2.825 0.157", "O -0.985 -1.683 0.949", "O -0.073 -1.129 -1.650", "O -0.376 0.201 -2.307", "C -1.256 0.902 -1.608", "C -1.536 2.245 -2.218", "O -1.775 0.505 -0.568", "O -1.681 1.894 1.844", "O 2.222 0.610 1.856", "O -0.111 0.025 2.673", "H 1.545 0.661 -1.177", "H 2.065 -2.108 -2.459", "H 2.868 -2.157 -0.314", "H 0.576 -3.600 1.291", "H -0.892 -3.778 -0.576", "H -1.296 -0.978 0.327", "H -1.824 1.565 0.929", "H -2.622 2.349 -2.353", "H -1.019 2.381 -3.175", "H -1.206 3.016 -1.504", "H -0.701 0.823 2.413", "H -1.259 2.762 1.743", "H 0.856 0.253 2.373", "H 2.239 0.383 0.887", "H -0.428 -0.732 2.065", "H 2.918 0.071 2.264"]}, "run_times": ["search by a learned potential (OrbMol-v2) plus a model of solvation (28 atoms): 960 s on 32 vCPUs (AMD EPYC).", "convergence of saddles, with the descents to their ends, by B3LYP-D4 in C-PCM water, in PySCF, 9 runs (28 atoms): 458 to 2,008 s each on 8 vCPUs (AMD EPYC, Intel Xeon).", "relaxation of the lowest candidates by B3LYP-D4 in C-PCM water, in PySCF, 4 runs (28 atoms): 41 to 611 s each on 8 vCPUs (AMD EPYC, Intel Xeon).", "vibrations by B3LYP-D4 in C-PCM water, in PySCF, 7 runs (18 to 28 atoms): 214 to 1,377 s each on 16 vCPUs (AMD EPYC, Intel Xeon).", "def2-TZVPD single points in PySCF, in four functionals in SMD water, and in ωB97M-V also in C-PCM and a vacuum, 16 runs (8 to 28 atoms): 44 to 1,394 s each on 4 vCPUs (AMD EPYC, Intel Xeon).", "search by a learned potential (OrbMol-v2) plus a model of solvation, 3 runs (8 to 10 atoms): 22 to 279 s each on 4 vCPUs (AMD EPYC, Intel Xeon).", "relaxation of the lowest candidates by B3LYP-D4 in C-PCM water, in PySCF, 5 runs (8 to 18 atoms): 30 to 246 s each on 4 vCPUs (AMD EPYC).", "vibrations by B3LYP-D4 in C-PCM water, in PySCF, 4 runs (8 to 11 atoms): 50 to 207 s each on 4 vCPUs (AMD EPYC, Intel Xeon).", "search by a learned potential (OrbMol-v2) plus a model of solvation, 2 runs (11 to 18 atoms): 68 to 634 s each on 16 vCPUs (AMD EPYC)."]}